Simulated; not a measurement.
{"formula": "Rb2AsP2", "space_group": "Fmmm", "property": "Bader charges", "method": {"name": "r²SCAN+rVV10, with Bader's analysis of the density", "program": "our DFT code", "known_error": "In our tests on over 100 crystals, our DFT code's and VASP's mean charges of an element differed by 0.01 e in the median, and by about 0.3 e at most, in perchlorates, where our DFT code's match a calculation with all the electrons."}, "notes": ["A Bader charge is not an oxidation state: in a salt it's usually smaller, and in an alloy it also counts how the atoms share the space.", "Our own script averages the atoms' charges, and gives any maximum of the density on a bond between two like atoms of a non-metal or metalloid to those atoms."], "caution": "The crystal's structure or ground state is in some doubt; see the notes after the results.", "values": {"mean_charges_e": {"Rb": 0.78, "As": -0.41, "P": -0.57}, "mean_basin_volumes_Å3": {"Rb": 29.7, "As": 36.2, "P": 32.5}}, "structure": {"cell": {"a": 9.09, "b": 9.745, "c": 14.566}, "sites": [["Rb", "8f", 0.25, 0.25, 0.25], ["Rb", "8h", 0, 0.2227, 0], ["As", "8i", 0, 0, 0.3453], ["P", "16n", 0.2147, 0, 0.4263]], "relaxed_in": "r²SCAN+rVV10", "starting_structure": "a calculated one from the Open Quantum Materials Database"}, "ground_state": {"method": "r²SCAN+rVV10", "program": "our DFT code", "energy_above_hull_meV_per_atom": 14, "magnetic_order": "none"}, "notes_on_the_results": {"notes": ["The remaining notes are on the crystal's structure and ground state.", "At its size, the gap in r²SCAN+rVV10 is typically 20 to 40% too narrow, by our tests, and can be under half the real one."]}, "run_times": {"this_property": ["Our DFT code, r²SCAN+rVV10 single point with Bader charges (10 atoms, 128 k-points): 32 s on 4 vCPUs (Intel Xeon)."]}}